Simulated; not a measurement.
{"formula": "C22H24Cd2N6O14", "space_group": "P-1", "property": "spin–orbit splittings at the band edges", "method": {"name": "r²SCAN with spin–orbit coupling", "program": "dft", "known_error": "In our tests on 11 semiconductors with no atom heavier than tellurium, r²SCAN's split-off energies were typically 5% under the measured ones (in Carrier and Wei, arXiv:cond-mat/0403409), while its gaps are usually too narrow, and its spin splittings have had only one test against measurement (Sakano et al., arXiv:1205.3005)."}, "notes": ["The bands, and so the gap, were made self-consistent with spin–orbit coupling, with no atom moved.", "The crystal has an inversion, which with time reversal keeps every level twofold, so no band's spins are split.", "Coordinates of k are in the reciprocal axes of the conventional cell.", "The remaining notes are on the crystal's structure and ground state.", "The gap in r²SCAN+rVV10 is typically 20 to 30% too narrow, by our tests."], "values": {"r²SCAN_gap_without_the_coupling_eV": 3.27, "r²SCAN_gap_with_the_coupling_eV": 3.27, "valence_top_at": "Γ", "conduction_bottom_at": "near k = (0.5, 0.33, 0.67)", "valence_spin_splitting_meV": 0, "valence_spin_splitting_coefficient_α_eV_Å": 0, "conduction_spin_splitting_meV": 0, "conduction_spin_splitting_coefficient_α_eV_Å": 0}, "structure": {"cell": {"a": 7.378, "b": 9.313, "c": 10.258, "alpha": 86.93, "beta": 71.66, "gamma": 72.75}, "sites": [["N", "2i", 0.1189, 0.3509, 0.362], ["N", "2i", 0.2346, 0.2152, 0.3859], ["N", "2i", 0.3457, 0.2716, 0.166], ["H", "2i", 0.0654, 0.038, 0.5813], ["H", "2i", 0.0608, 0.7815, 0.9431], ["H", "2i", 0.0642, 0.2328, 0.7223], ["H", "2i", 0.0963, 0.6265, 0.448], ["H", "2i", 0.1206, 0.4858, 0.1868], ["H", "2i", 0.1579, 0.4917, 0.5697], ["H", "2i", 0.2431, 0.2183, 0.5899], ["H", "2i", 0.3007, 0.1109, 0.9372], ["H", "2i", 0.3034, 0.2068, 0.8015], ["H", "2i", 0.4205, 0.7386, 0.3643], ["H", "2i", 0.4801, 0.5986, 0.5518], ["H", "2i", 0.482, 0.0628, 0.2457], ["Cd", "2i", 0.4537, 0.707, 0.0514], ["C", "2i", 0.0401, 0.5543, 0.5279], ["C", "2i", 0.0473, 0.924, 0.7713], ["C", "2i", 0.1257, 0.9374, 0.6303], ["C", "2i", 0.1216, 0.7928, 0.8337], ["C", "2i", 0.1199, 0.9488, 0.1468], ["C", "2i", 0.1869, 0.3836, 0.2309], ["C", "2i", 0.2775, 0.8185, 0.5496], ["C", "2i", 0.2791, 0.6767, 0.7538], ["C", "2i", 0.3561, 0.6891, 0.6123], ["C", "2i", 0.3686, 0.1705, 0.2646], ["C", "2i", 0.3746, 0.5417, 0.8194], ["O", "2i", 0.1398, 0.8172, 0.1938], ["O", "2i", 0.1858, 0.2648, 0.682], ["O", "2i", 0.2406, 0.9705, 0.0358], ["O", "2i", 0.3267, 0.5431, 0.9505], ["O", "2i", 0.3426, 0.8355, 0.4131], ["O", "2i", 0.3696, 0.1735, 0.8722], ["O", "2i", 0.4952, 0.5684, 0.2541]], "relaxed_in": "r²SCAN+rVV10", "starting_structure": "a measured one from the Crystallography Open Database"}, "ground_state": {"method": "r²SCAN+rVV10", "program": "dft", "energy_above_hull_meV_per_atom": 176, "magnetic_order": "none"}, "notes_on_the_results": {"notes": ["Without the coupling, neither edge is a threefold level that lies clear of the other bands, so no split-off energy is given.", "The remaining notes are on the crystal's structure and ground state.", "Its volume ends 6% smaller than in the measured structure from which it began. The calculation leaves out thermal and zero-point expansion."]}, "run_times": {"this_property": ["r²SCAN single point, 2 runs (68 atoms): 10 s (18 k-points) and 27 s (75 k-points) on 16 vCPUs (AMD EPYC).", "r²SCAN single point with band energies, 3 runs (68 atoms, 18 k-points): from 14 s (bands at 15 k-points) to 31 s (bands at 77 k-points) on 16 vCPUs (AMD EPYC), summing to 72 s.", "r²SCAN+SOC single point with band energies (68 atoms, 18 k-points, with a search for the band edges over many further k-points): 41 s on 16 vCPUs (AMD EPYC).", "Together these used 40 vCPU-minutes."]}}